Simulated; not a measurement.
{"fragment": "cyclo[CH(SiI)CHCHCHCH]", "formula": "SiC5H5I", "face": "NiSi(111)", "about": "Part of a network of reactions for the thermal atomic layer deposition of NiSi on itself. The slab was cut from the crystal at rev-vdW-DF2's lattice (a = 5.156, b = 3.364, c = 5.600 Å), and is 8.2 Å thick, with its lowest 57% of atoms held and Ni and Si outermost. In rev-vdW-DF2 it had the lowest surface energy, by only 1 to 3%, of 39 endings of 9 low-index faces that aren't polar, each in its smallest cell, at chemical potentials midway between those of the film's equilibria with its two neighbouring solids. In rev-vdW-DF2's tests of this slab with Cl, CO and an adatom, a finer k-mesh than the energies' moved an energy of adsorption by up to 0.01 eV (0.8%), a wider cell (where the site was the same) by 0.009 eV (0.7%), and more held layers by 0.03 eV (2.3%), where the percentages are of those energies' mean size.", "method": "Plane-wave PAW DFT. rev-vdW-DF2 made the structures and vibrations, from starts that learned potentials proposed, and r²SCAN+rVV10, optB88-vdW and RPBE are single points on those structures. optB88-vdW is close kin to rev-vdW-DF2, so their agreement shows little, and RPBE has no dispersion, so it binds large fragments too weakly. A star marks what is adsorbed. Each fragment is alone in its cell on a clean face, where a film that grows is crowded and rough. Energies are electronic, with no zero-point energy unless they say so. The slab is Ni42Si48, with its lowest 51 atoms held, in a cell of 1.16 nm² by 25 Å, with a dipole correction. Its k-mesh is 2×2 shifted for structures and 3×3 shifted for energies, which are extrapolated from a Gaussian smearing of 0.2 eV. Each energy had a search for lower electronic states. rev-vdW-DF2's also tested for a magnet, and the other methods have spin only where it found one. Free molecules and solids were relaxed in rev-vdW-DF2 too, in cells and meshes of their own, and each method has one cutoff for them and the slab. Atoms count as bonded within 1.22 times the sum of their covalent radii plus 0.1 Å, and hollows of different stacking aren't told apart. Wavenumbers are with the slab held still, so by the reduced mass the stretch of a bond to one of its atoms is too low, by up to about half where that atom is much the lighter.", "search": "The learned potential PET-MAD relaxed 112 starts, which were made by docking it at random sites. It then tried 96 changes to the lowest. Another learned potential relaxed 144 more starts. DFT relaxed 5 of the proposed structures.", "known_errors": ["Against 9 binding energies of H, O and small molecules on Ru, Rh and Ir, derived from measurements, the mean absolute error was 0.33 eV (29% of the mean size) in rev-vdW-DF2, 0.49 (43%) in r²SCAN+rVV10, 0.33 (29%) in optB88-vdW and 0.29 (25%) in RPBE. In rev-vdW-DF2, all of them were too strong. RPBE's error is mostly that of NH₃ and two alkanes, which it binds too weakly or not at all. In rev-vdW-DF2, 7 differences between them of over 0.2 eV (0.61 on average) were 25% off, and 100% had the right sign. So rev-vdW-DF2 missed our pass mark (0.2 eV and 25%, with differences under 50% off and 85% right in sign). Trends between faces are barely tested. No measured case had a halogen, a precursor or a large ligand, or was on Mo or a compound.", "A random 75 early fragments were searched again, about three times as hard and from another seed. In rev-vdW-DF2 that found a state over 0.1 eV lower (3% of a mean formation energy) in 6 of them, by at most 0.8 eV. The larger ones among them had had about 50 to 65 starts on PET-MAD, where later ones have 112."], "first_starts_that_became_something_else_on_PET-MAD": {"cyclo[CH(Si)CHCHCHCH]* + I*": 17, "[I][Si]1[CH]2[CH][CH][CH][CH]21*": 14, "[CH]1[CH][CH]2[Si][CH]2[CH]1* + I*": 2, "cyclo[CCHCH(SiI)CHCH]* + H*": 1, "others": 2}, "formation_energy_eV": {"reaction": "HI(g) + SiH4(g) + 5 CH4(g) → cyclo[CH(SiI)CHCHCHCH]* + 10 H2(g)", "rev-vdW-DF2": 3.13, "r²SCAN+rVV10": 3.61, "optB88-vdW": 3.26, "RPBE": 5.44, "range": "2.31 eV, 60% of their mean size (0.48 eV without RPBE)", "signs": "agree"}, "in_rev-vdW-DF2": {"bonded": "Si to 1 Ni and 2 Si; C to 1 Ni; C to 1 Si (×3)", "bonds_to_the_slab_Å": {"Si2–Ni(s)": [2.26], "Si2–Si(s)": [2.4, 2.91], "C5–Ni(s)": [2.09], "C7–Si(s)": [1.92], "C9–Si(s)": [1.97], "C11–Si(s)": [1.94]}, "own_bonds_Å": {"I1–Si2": 2.49, "Si2–C3": 1.94, "C3–C5": 1.53, "C5–C7": 1.55, "C7–C9": 1.55, "C3–C11": 1.54, "C9–C11": 1.55}, "bader_charge_e": -1.74, "bader_charges_e": {"I1": -0.49, "Si2": 1.21, "C3": -0.61, "C5": -0.17, "C7": -0.61, "C9": -0.57, "C11": -0.6}, "work_function_eV": {"clean": 4.92, "with_it": 4.62}, "d_band_centre_of_the_bonded_atoms_when_clean_eV": -1.96, "largest_move_of_a_slab_atom_Å": 0.47, "poses_and_their_eV_above_it_on_the_structures_mesh": [["Si to 1 Ni and 2 Si; C to 1 Ni; C to 1 Si (×3)", 0.0], ["Si to 2 Si; C to 1 Si (×2)", 0.14], ["Si to 1 Ni and 3 Si; C to 1 Si (×3); C to 1 Ni", 0.14], ["Si to 1 Ni and 3 Si; C to 1 Si (×2)", 0.22], ["Si to 1 Ni and 3 Si; C to 1 Si (×2)", 0.26]], "structure_Å": "I1 0.00 0.00 3.21; Si2 -1.55 1.11 1.61; C3 -2.04 2.87 2.25; H4 -2.22 2.88 3.34; C5 -1.05 3.95 1.80; H6 -0.12 4.02 2.38; C7 -1.86 5.28 1.72; H8 -1.73 5.95 2.59; C9 -3.34 4.85 1.54; H10 -3.96 5.20 2.38; C11 -3.28 3.31 1.44; H12 -4.21 2.80 1.71; Ni(s) -1.11 1.13 -0.60; Si(s) -2.65 2.94 -0.35; Si(s) -2.82 -0.32 0.17; Ni(s) -0.45 3.65 -0.18; Si(s) -1.18 5.91 0.05; Si(s) -4.24 5.40 -0.14"}, "run_times": ["a search for a fragment's poses with the learned potential PET-MAD (102 atoms): 912 s on 16 vCPUs (Intel Xeon).", "relaxations with a learned potential, and not DFT (102 atoms): 40 s on one shared H100.", "rev-vdW-DF2 relaxation of a slab, 6 runs (90 to 102 atoms): 40 to 98 s each on 16 vCPUs (AMD EPYC).", "rev-vdW-DF2 single point on a slab, with a search for lower electronic states, 3 runs (90 to 102 atoms): 27 to 383 s each on 16 vCPUs (AMD EPYC, Intel Xeon).", "r²SCAN+rVV10 single point on a slab, with a search for lower electronic states, 2 runs (90 to 102 atoms): 126 to 152 s each on 16 vCPUs (AMD EPYC).", "optB88-vdW single point on a slab, with a search for lower electronic states, 2 runs (90 to 102 atoms): 44 to 60 s each on 16 vCPUs (AMD EPYC).", "RPBE single point on a slab, with a search for lower electronic states, 2 runs (90 to 102 atoms): 29 to 66 s each on 16 vCPUs (AMD EPYC).", "rev-vdW-DF2 force constants of an adsorbate by finite differences in the DFT code, 2 runs (102 atoms): 474 to 515 s each on 16 vCPUs (AMD EPYC)."]}